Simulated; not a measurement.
{"formula": "Li2PbTeO6", "space_group": "R3", "property": "effective masses", "method": {"name": "r²SCAN without spin–orbit coupling or phonons, as the bare bands' conductivity masses, averaged over each edge's carriers at 300 K", "program": "The DFT code and BoltzTraP2 26.3.1", "known_error": "We have no test on bands as narrow as its holes', whose masses depend strongly on the functional, and whose real carriers often hop as small polarons, while in our tests the electrons' masses of 12 semiconductors were 8% off HSE06's."}, "notes": ["A carrier's mass is the harmonic mean over directions.", "The distance to the next band is the least at one k-point, among the states within 0.1 eV of the edge.", "Coordinates of k are in the reciprocal axes of the conventional cell.", "The remaining notes are on the crystal's structure and ground state.", "The gap in r²SCAN is typically 20 to 30% too narrow, by our tests."], "values": {"electron_mass_mₑ": 0.5, "electron_masses_by_direction_mₑ": {"in the ab plane": 0.55, "along c": 0.43}, "electron_density_of_states_mass_mₑ": 0.49, "effective_density_of_conduction_states_at_300_K_per_cm3": 8.6e+18, "conduction_bottom_at": "Γ", "distance_to_the_next_conduction_band_eV": 4.48, "hole_mass_mₑ": 4.8, "hole_masses_by_direction_mₑ": {"in the ab plane": 5.4, "along c": 3.9}, "hole_density_of_states_mass_mₑ": 12, "effective_density_of_valence_states_at_300_K_per_cm3": 1e+21, "valence_top_at": "zone-boundary point k = (0, 0.5, 1)", "distance_to_the_next_valence_band_eV": 0.02}, "structure": {"cell": {"a": 5.207, "c": 13.945}, "sites": [["Li", "3a", 0, 0, 0], ["Li", "3a", 0, 0, 0.4904], ["Pb", "3a", 0, 0, 0.2119], ["Te", "3a", 0, 0, 0.705], ["O", "9b", 0.0059, 0.3617, 0.4417], ["O", "9b", 0.0059, 0.7115, 0.6174]], "relaxed_in": "r²SCAN", "starting_structure": "a calculated one from the Alexandria database"}, "ground_state": {"method": "r²SCAN", "program": "dft", "energy_above_hull_meV_per_atom": 9, "magnetic_order": "none"}, "notes_on_the_results": {"notes": ["The remaining notes are on the crystal's structure and ground state.", "The crystal lies 9 meV per atom above another structure of this formula, one from OQMD in space group Pnn2."]}, "run_times": {"this_property": ["r²SCAN single point with band energies (10 atoms, 98 k-points, bands at 78 k-points): 17 s on 4 vCPUs (Intel Xeon).", "r²SCAN single point with band energies, 4 runs (10 atoms, 98 k-points): from 4 s to 24 s (both of those: bands at 320 k-points) on 16 vCPUs, summing to 55 s.", "BoltzTraP2, band interpolation and Boltzmann transport (10 atoms, 6 bands, 611 irreducible k-points): 9 s on 4 vCPUs (AMD EPYC).", "Together these used 16 vCPU-minutes."]}}